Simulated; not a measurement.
{"formula": "NbMo2Fe9", "space_group": "R-3m", "property": "magnetic ground state among collinear orders", "method": {"name": "r²SCAN", "program": "dft", "known_error": "On metals of V to Ni other than oxides and halides in our tests, it told rightly whether a magnet has a net moment or is an antiferromagnet in 82 of 96, made strong magnets' net moments 14% too large on average, and gave moments to 13 of 22 that have no magnetic order. Its competing phases and elements may have used any of our builds. Put on one zero, their energies agreed within 0.13 meV per atom in nine of ten, but about one magnetic run in fifty ended in another state."}, "notes": ["The moments are spins alone, and a site's is that within a sphere whose radius is about 0.4 of its atom's shortest bond.", "A label such as Fe1 counts that element's sites, in the structure's order.", "The polarisation is averaged over about 0.1 eV.", "Moments that are too large can reverse the polarisation's sign, as they do in iron.", "r²SCAN puts the magnetic metals Cr, Fe and Co too low in energy beside many of their compounds, so one that has been made can seem unstable, most of all where that element is among its competing phases.", "In our tests r²SCAN made most magnetic metals' net moments too large, a few by over half. A weak moment can be several times too large, and even a large one may not be real."], "caution": "Some of these results are doubtful; see the notes after them.", "structure": {"cell": {"a": 4.795, "c": 23.602}, "sites": [["Nb", "3a", 0, 0, 0], ["Mo", "6c", 0, 0, 0.1472], ["Fe", "3b", 0, 0, 0.5], ["Fe", "6c", 0, 0, 0.3328], ["Fe", "18h", 0.1655, 0.8345, 0.2483]], "relaxed_in": "r²SCAN", "starting_structure": "a calculated one from the Alexandria database"}, "values": {"magnetic_order": "ferrimagnetic", "kind_of_order_is_decided_in_this_method": true, "net_moment_μB_per_formula_unit": 21.32, "magnetisation_T": 1.59, "site_moments_μB": {"Nb": -0.6, "Mo": -0.06, "Fe1": 2.51, "Fe2": 2.6, "Fe3": 2.61}, "spin_polarisation_at_fermi_level_percent": 19, "list_of_orders": [{"order": "parallel spins on Fe1, Fe2 and Fe3 with Nb opposed", "energy_meV_per_magnetic_atom": 0}, {"order": "spins opposed in half of the Fe1–Fe3 pairs at 2.38 Å, none of the Fe3–Fe3 pairs at 2.38 Å, none of the Fe2–Fe3 pairs at 2.45 Å and half of the Fe1–Fe2 pairs at 3.95 Å", "energy_meV_per_magnetic_atom": 10.9}, {"order": "spins opposed in none of the Fe1–Fe3 pairs at 2.38 Å, 2/3 of the Fe3–Fe3 pairs at 2.38 Å, none of the Fe2–Fe3 pairs at 2.45 Å and none of the Fe1–Fe2 pairs at 3.95 Å", "energy_meV_per_magnetic_atom": 87}, {"order": "spins opposed in all of the Fe1–Fe3 pairs at 2.38 Å, none of the Fe3–Fe3 pairs at 2.38 Å, none of the Fe2–Fe3 pairs at 2.45 Å and all of the Fe1–Fe2 pairs at 3.95 Å", "energy_meV_per_magnetic_atom": 200}]}, "ground_state": {"method": "r²SCAN", "program": "dft", "energy_above_hull_meV_per_atom": 200}, "notes_on_the_results": {"notes": ["By their coarse meshes of k-points, the list's energies can be several meV off.", "This is the lowest state found from 17 collinear starts. The list's distances and energies, per Fe, are from rougher runs with fewer k-points, on the structure relaxed from parallel spins. With the two compared states relaxed and with the full k-points, the best other state whose large spins aren't parallel lies 7.4 meV per Fe higher. The list leaves out further states, from +93 up."]}}